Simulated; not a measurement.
{"formula": "Rb2YAcO4", "space_group": "P2/m", "property": "Bader charges", "method": {"name": "r²SCAN, with Bader's analysis of the density", "program": "our DFT code", "known_error": "In our tests on over 100 crystals, our DFT code's and VASP's mean charges of an element differed by 0.01 e in the median, and by about 0.3 e at most, in perchlorates, where our DFT code's match a calculation with all the electrons."}, "notes": ["A Bader charge is not an oxidation state: in a salt it's usually smaller, and in an alloy it also counts how the atoms share the space.", "Our own script averages the atoms' charges, and gives any maximum of the density on a bond between two like atoms of a non-metal or metalloid to those atoms.", "The values leave out spin–orbit coupling.", "The remaining notes are on the crystal's structure and ground state.", "The gap in r²SCAN is typically 20 to 30% too narrow, by our tests.", "With spin–orbit coupling a gap in r²SCAN is usually too narrow, so it needn't be nearer the real one than the gap without."], "values": {"mean_charges_e": {"Rb": 0.8, "Y": 2.18, "Ac": 2.16, "O": -1.49}, "mean_basin_volumes_Å3": {"Rb": 24.9, "Y": 13.4, "Ac": 22.0, "O": 17.1}}, "structure": {"cell": {"a": 6.392, "b": 3.671, "c": 6.885, "beta": 108}, "sites": [["Rb", "1a", 0, 0, 0], ["Rb", "1e", 0.5, 0.5, 0], ["Y", "1f", 0, 0.5, 0.5], ["Ac", "1g", 0.5, 0, 0.5], ["O", "2m", 0.21, 0, 0.6791], ["O", "2n", 0.249, 0.5, 0.3174]], "relaxed_in": "r²SCAN", "starting_structure": "a calculated one from the Alexandria database"}, "ground_state": {"method": "r²SCAN", "program": "our DFT code", "energy_above_hull_meV_per_atom": 40, "magnetic_order": "none"}, "run_times": {"this_property": ["Our DFT code, r²SCAN single point with Bader charges (8 atoms, 240 k-points): 29 s on 4 vCPUs (Intel Xeon)."]}}